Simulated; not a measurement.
{"material": "amorphous Al₅₀B₅₀ oxide", "family": "silicate glasses and oxynitrides", "design": {"base": "Al", "second": "B", "second_percent": 50, "third": null, "third_percent": 0, "fourth": null, "fourth_percent": 0, "nitrogen": 0}, "nominal_atomic_percent": {"Al": 20.0, "B": 20.0, "O": 60.0}, "method": "One cell of this glass, which learned potentials quenched from the melt and DFT then relaxed. One cell's values scatter about the glass's. Springs kept the hot anions from pairing. So fast a quench leaves more disorder than a real glass has, and the composition may really crystallise or unmix. VASP then calculated the cells in r²SCAN+rVV10 at one k-point, without spin. A learned potential proposes how the ions follow a strain or a field, and directions in which it slides are pinned. That can leave one cell's modulus a fifth too high. The moduli are Voigt's averages, an upper bound. Neighbours are counted within 1.32 times the cation's usual distance to its three nearest anions, and their means are over the cations. The mean bond length averages each kind of bond's median. The formation energy is from the elements' crystals and molecules, with no correction. The electrons' responses are plain r²SCAN's. The spectrum is of independent electrons on a finer mesh, with the empty bands raised by HSE06's shift. Tauc's line is fitted where α is 30,000 to 200,000 per cm, and no gap is given where it ends well below the cells' lowest transitions. The index is at 633 nm, from ε∞ in a finite field, with that spectrum's dispersion.", "check_against_measurements": {"summary": "Against measurements on dense films and bulk glasses of oxides and oxynitrides, this method's mean error, and its root-mean-square error in a change, were: density 1% low and 5% (45 cases); Young's modulus 18% low and 21% (29 cases); index 1% high and 3% (34 cases); dielectric constant κ 3% low and 37% (76 cases); Tauc gap 13% low and 23% (31 cases, and 1 with no value). Over amorphous materials of all sorts, they were 1% high and 2% for 50 bond lengths, and 1% high and 13% for 53 coordination numbers. No formation energy or thermal conductivity was compared.", "properties": {"density": {"bar": "met", "least_change_taken_as_resolved": "12%"}, "Young's modulus": {"bar": "missed, with an error in a change of 21% (23% among films), against a bar of 11% and 64% for predicting no change", "least_change_taken_as_resolved": "26%"}, "refractive index": {"bar": "missed, with an error in a change of 4.1% among films, against a bar of 3.5% and 19% for predicting no change", "least_change_taken_as_resolved": "7%"}, "dielectric constant κ": {"bar": "missed, with an error in a change of 37% (45% among films), against a bar of 15% and 90% for predicting no change", "least_change_taken_as_resolved": "45%"}, "Tauc gap": {"bar": "missed, with an error in a change of 23%, against a bar of 9% and 39% for predicting no change", "least_change_taken_as_resolved": "26%"}, "mean bond length": {"bar": "missed, with an error in a change of 2.7% among films, against a bar of 2% and 22% for predicting no change", "least_change_taken_as_resolved": "4%"}, "mean coordination number": {"bar": "missed, with an error in a change of 13% (15% among films), against a bar of 10% and 69% for predicting no change", "least_change_taken_as_resolved": "17%"}}}, "atoms_in_the_cell": {"Al": 20, "B": 20, "O": 60}, "density_g_per_cm3": 2.595, "youngs_modulus_gpa": 77.332, "mean_coordination": 3.825, "mean_bond_length_angstrom": 1.639, "formation_energy_ev_per_atom": -2.86, "static_dielectric_constant": 6.647, "refractive_index": 1.591, "tauc_gap_ev": 6.719, "bulk_modulus_gpa": 63.559, "shear_modulus_gpa": 29.807, "electronic_dielectric_constant": 2.501, "hse06_gap_between_levels_at_gamma_ev": 6.125, "failures": [], "structure_from_the_learned_potential": {"cubic_cell_side_angstrom": 10.319, "positions_angstrom": {"Al": [[1.029, 8.497, 0.602], [9.799, 3.449, 6.948], [0.47, 5.001, 4.622], [2.115, 9.612, 8.634], [8.737, 1.148, 1.377], [4.035, 9.255, 6.179], [3.366, 4.614, 8.157], [7.302, 6.733, 10.008], [3.108, 6.237, 5.184], [1.154, 8.177, 6.298], [9.849, 7.919, 3.391], [6.842, 2.296, 5.869], [8.87, 8.941, 6.057], [8.413, 4.937, 3.248], [2.857, 4.696, 2.423], [5.376, 9.293, 8.68], [2.039, 2.491, 6.292], [7.328, 4.888, 6.263], [6.652, 8.699, 3.759], [5.956, 0.459, 0.877]], "B": [[9.863, 6.449, 6.527], [0.689, 5.612, 0.555], [3.56, 2.339, 1.221], [4.819, 6.438, 1.382], [5.6, 3.794, 9.464], [6.953, 3.321, 1.187], [0.511, 0.716, 9.899], [2.496, 2.298, 9.201], [5.889, 6.018, 4.146], [3.876, 8.574, 0.56], [9.223, 4.782, 9.414], [5.179, 0.267, 3.803], [8.839, 2.361, 3.788], [8.186, 8.669, 1.36], [6.221, 7.401, 7.455], [3.826, 1.905, 4.868], [1.63, 6.738, 8.909], [0.1, 0.481, 6.943], [4.545, 4.32, 5.616], [6.124, 1.495, 8.26]], "O": [[3.055, 2.84, 10.266], [9.143, 0.12, 6.874], [6.147, 1.12, 6.947], [3.824, 7.463, 1.293], [2.67, 9.059, 0.063], [4.398, 5.342, 2.019], [7.424, 8.783, 5.265], [4.896, 9.616, 4.695], [9.715, 6.122, 3.563], [7.162, 1.942, 1.123], [10.273, 8.654, 4.943], [3.599, 3.22, 5.257], [0.431, 9.669, 9.702], [8.516, 7.715, 0.499], [7.099, 5.35, 4.39], [3.662, 5.138, 6.515], [5.325, 8.36, 7.034], [6.524, 6.29, 6.841], [9.988, 1.486, 0.207], [0.831, 6.38, 5.97], [8.018, 5.36, 9.172], [1.73, 1.121, 9.247], [4.82, 4.785, 8.999], [2.026, 5.508, 8.686], [0.569, 8.522, 2.191], [2.868, 7.968, 5.623], [7.726, 4.104, 1.942], [5.959, 10.133, 2.759], [4.876, 1.581, 4.073], [0.443, 1.803, 6.949], [9.55, 7.627, 7.116], [5.997, 2.79, 8.614], [2.141, 5.352, 3.979], [5.788, 3.803, 5.998], [3.732, 9.856, 7.905], [6.178, 0.495, 9.206], [8.077, 3.267, 6.651], [9.428, 1.547, 2.897], [6.027, 6.614, 0.83], [8.197, 8.418, 2.752], [4.702, 5.423, 4.598], [5.029, 9.201, 0.161], [9.831, 5.03, 0.331], [1.16, 9.878, 7.024], [9.421, 3.674, 4.021], [0.924, 3.806, 5.875], [6.622, 7.823, 8.729], [1.591, 5.26, 1.408], [7.83, 9.956, 0.983], [7.67, 2.013, 4.38], [3.076, 2.957, 2.315], [9.916, 3.994, 8.572], [9.108, 5.372, 6.262], [5.776, 7.211, 3.601], [2.726, 2.898, 7.959], [5.977, 3.85, 0.435], [1.831, 7.834, 8.125], [0.914, 6.901, 10.119], [2.924, 1.09, 5.491], [4.45, 1.349, 1.142]]}}, "structure_relaxed_by_dft": {"cubic_cell_side_angstrom": 10.316, "positions_angstrom": {"Al": [[1.025, 8.501, 0.606], [9.792, 3.446, 6.948], [0.462, 4.99, 4.613], [2.123, 9.615, 8.635], [8.735, 1.155, 1.363], [4.037, 9.261, 6.175], [3.36, 4.614, 8.153], [7.294, 6.738, 10.002], [3.075, 6.236, 5.198], [1.163, 8.179, 6.304], [9.836, 7.927, 3.397], [6.836, 2.298, 5.853], [8.87, 8.914, 6.077], [8.411, 4.95, 3.238], [2.855, 4.69, 2.43], [5.38, 9.299, 8.672], [2.032, 2.49, 6.288], [7.328, 4.888, 6.243], [6.64, 8.693, 3.78], [5.967, 0.458, 0.876]], "B": [[9.881, 6.434, 6.533], [0.693, 5.615, 0.563], [3.567, 2.328, 1.229], [4.822, 6.438, 1.395], [5.605, 3.808, 9.457], [6.939, 3.325, 1.195], [0.507, 0.724, 9.893], [2.502, 2.296, 9.196], [5.88, 6.015, 4.129], [3.88, 8.576, 0.567], [9.21, 4.777, 9.422], [5.191, 0.271, 3.796], [8.848, 2.358, 3.776], [8.18, 8.671, 1.368], [6.22, 7.392, 7.446], [3.823, 1.904, 4.861], [1.633, 6.738, 8.91], [0.089, 0.479, 6.946], [4.538, 4.323, 5.604], [6.13, 1.512, 8.255]], "O": [[3.068, 2.828, 10.264], [9.128, 0.11, 6.874], [6.139, 1.126, 6.938], [3.825, 7.472, 1.318], [2.669, 9.053, 0.065], [4.395, 5.336, 2.024], [7.43, 8.701, 5.286], [4.929, 9.611, 4.699], [9.713, 6.132, 3.562], [7.156, 1.945, 1.136], [10.27, 8.644, 4.955], [3.587, 3.22, 5.248], [0.433, 9.67, 9.707], [8.505, 7.701, 0.517], [7.095, 5.347, 4.382], [3.649, 5.137, 6.515], [5.302, 8.342, 7.038], [6.521, 6.275, 6.842], [9.971, 1.502, 0.182], [0.856, 6.374, 5.969], [7.999, 5.353, 9.188], [1.733, 1.122, 9.242], [4.813, 4.793, 8.992], [2.017, 5.503, 8.681], [0.556, 8.531, 2.194], [2.867, 7.977, 5.618], [7.716, 4.114, 1.942], [5.966, 10.127, 2.75], [4.882, 1.585, 4.067], [0.433, 1.803, 6.95], [9.571, 7.613, 7.132], [6.021, 2.815, 8.598], [2.133, 5.342, 3.977], [5.787, 3.799, 5.98], [3.737, 9.865, 7.904], [6.173, 0.512, 9.207], [8.074, 3.265, 6.637], [9.441, 1.547, 2.877], [6.018, 6.62, 0.817], [8.192, 8.437, 2.766], [4.69, 5.438, 4.601], [5.033, 9.194, 0.154], [9.827, 5.034, 0.34], [1.152, 9.873, 7.036], [9.422, 3.682, 4.003], [0.914, 3.803, 5.873], [6.638, 7.834, 8.716], [1.606, 5.263, 1.406], [7.834, 9.957, 0.973], [7.682, 2.001, 4.376], [3.071, 2.953, 2.319], [9.901, 3.99, 8.573], [9.116, 5.365, 6.248], [5.782, 7.203, 3.564], [2.729, 2.898, 7.951], [5.954, 3.842, 0.441], [1.842, 7.835, 8.124], [0.916, 6.906, 10.122], [2.926, 1.082, 5.493], [4.45, 1.329, 1.151]]}}, "run_times": ["melt and quench on the learned potential PET-MAD-S 1.6, 4 runs (100 atoms): 7,125 to 7,289 s each on 4 vCPUs (AMD EPYC).", "r²SCAN+rVV10 relaxation in VASP, 6 runs (100 atoms): 198 to 634 s each on 16 vCPUs (AMD EPYC, Intel Xeon).", "r²SCAN response to a field in VASP, 4 runs (100 atoms): 529 to 876 s each on 16 vCPUs (AMD EPYC, Intel Xeon).", "r²SCAN+rVV10 force constants in VASP, 4 runs (100 atoms): 383 to 854 s each on 16 vCPUs (AMD EPYC, Intel Xeon).", "r²SCAN+rVV10 elastic constants in VASP, 5 runs (100 atoms): 502 to 876 s each on 16 vCPUs (AMD EPYC, Intel Xeon).", "HSE06 levels in VASP, 4 runs (100 atoms): 110 to 134 s each on 16 vCPUs (AMD EPYC, Intel Xeon).", "r²SCAN optical spectrum in VASP, 4 runs (100 atoms): 277 to 519 s each on 16 vCPUs (AMD EPYC, Intel Xeon).", "melt and quench on the learned potential PET-MAD-S 1.6 (with VASP's single points, to correct its pressure), 2 runs (100 atoms): 4,114 to 4,226 s each on 4 vCPUs (Intel Xeon).", "r²SCAN response to a field in VASP (again, by damped steps, as the Born charges had missed their sum rule) (100 atoms): 1,241 s on 16 vCPUs (AMD EPYC).", "r²SCAN+rVV10 elastic constants in VASP, with no result: 786 s on 16 vCPUs (AMD EPYC)."]}